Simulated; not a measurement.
{"property": "core-level binding energies and their shifts (XPS)", "surface": "aminated monoclinic HfO₂(001), with 3.8 bridging NH₂ and 3.8 bridging OH per nm²", "species": "pyridine (pyridine), adsorbed whole. Its N is bonded to 1 Hf of the surface.", "structure_from": "r²SCAN+rVV10 in our DFT code relaxed it, after a search with a learned potential. It's the lowest structure found in which the adsorbate stays whole, and its reactions, which may lead lower, weren't searched for. In that functional it lies at -0.89 eV from the clean slab and the free adsorbate.", "series": ["Core levels after adsorption of pyridine on monoclinic HfO₂(001), changing how the surface is ended"], "slab": "The slab was cut from the bulk crystal, with 4 trilayers, of which the lowest is held. NH₃ was split on it, at places that were sought with the learned potential PET-MAD and ranked in r²SCAN+rVV10. Its back has the same ending, which is held too. Here its cell has 29 H, 9 N, 64 O, 32 Hf and 5 C in all, on 1.06 nm², which makes 0.95 of the added species per nm². The clean face is metastable, as a rearranged form of a slab of 128 atoms lies about 0.5 eV lower in r²SCAN+rVV10.", "definition": "A binding energy is the energy that takes one electron out of that atom's core shell, with the other electrons relaxed and the nuclei held, as in the main line of an X-ray photoelectron spectrum (XPS). It counts from the clean face's vacuum level, with the substrate's own lines held where they are on the clean face, as spectra are aligned in practice. A measured spectrum counts from the sample's Fermi level, and so lies several eV lower, so it's the distances between the lines here, the substrate's included, that compare with one. A shift is this line less the other, so that a positive one is a higher binding energy. Its initial-state part is the change in the depth of the shell's Kohn–Sham level without a hole, and its final-state part is the rest, which is negative where the hole is better screened. Satellites, multiplets and vibrations are left out.", "method": "Plane-wave PAW DFT in VASP 6.6.1, in r²SCAN, HSE06 and PBEsol, all on that one structure, with a cutoff of 450 eV, real-space projectors, Gaussian smearing of 0.05 eV, the Γ point, and the Coulomb kernel cut off across the vacuum. The PAW files are H, N_GW, O, Hf_sv_GW and C. Each energy is the difference of two self-consistent total energies, with and without the hole (ΔSCF). The hole is spherical and has no spin, and the rest of the core is frozen. The runs have no spin. The electron leaves the slab. Our own classical correction turns the thin slab, with a hole in every cell, into a thick solid with one hole. It treats the hole as a charge in a layered dielectric (after Komsa and Pasquarello, Phys. Rev. Lett. 110, 095505, 2013), whose permittivity is the slab's own answer to a field in r²SCAN. With a hole the bands' fillings are held, with few or no empty bands, so VASP's warnings of too few bands and of their order are expected. The energy is minimised until a step gains under 3 meV, or for at most 16 steps (twice, if those still gain over 30), in PBEsol from the ground state's orbitals, and then in each other functional from the last one's. That aims at the state which grows out of the ground state, though where the hole pulls an empty level down, electrons can drift into it. Charges are Bader's, from critic2, and count the hole's own. They're only a rough guide to a shift, since a hole makes its atom's basin swell, and the border between two atoms of one element moves easily. So a species' gain of Bader electrons overstates what the hole draws from the slab, most of all where its atom is bonded to the surface. A bond here is a distance within about 0.4 Å of the sum of two covalent radii.", "scale": "The calculation gives only differences, so each functional is made to match one measured line of each element, which no shift depends on: N 1s at 405.52 eV in NH3 gas (as given by Jana and Herbert, 2023); C 1s at 290.84 eV in CH4 gas (as given by Wang and Chong, 2025); Hf 4f7/2 at 14.2 eV from the Fermi level in hafnium (as given by the X-Ray Data Booklet), with HSE06 made to match r²SCAN on HfCl4 gas instead; O 1s at 539.9 eV in H2O gas (as given by Ozaki et al., 2016). ", "known_errors": "Our lab check was on OH, water and small molecules on oxides, half of them on TiO₂. r²SCAN missed 14 measured shifts between two lines of one element in one sample by 0.30 eV on average, or 11% of their mean size (HSE06 by 0.31 eV and PBEsol by 0.29 eV), and by 1.1 at most, and had the right sign in 14 of the 14 of 0.2 eV or more. It missed 4 distances between lines of unlike elements by 0.34 eV on average, or 0.16% (HSE06 by 0.26 eV and PBEsol by 0.53 eV), and by 0.5 at most. That met our own marks. It had no case like this one, with such a species on this sort of substrate, so these values' errors may be larger. A transition metal's own line in a compound is less sure: r²SCAN missed 6 measured shifts of Ti, Cr, Fe and Co between gases by 0.45 eV on average, or 18% (HSE06 by 0.30 eV). The scale of Hf is set in a metallic crystal, and carries over to other materials less well. On such scales r²SCAN's binding energies of gases were off from measurements by -0.1 to +0.1 eV for Sn, -1.2 to -0.3 eV for Ti, -1.1 to -0.3 eV for Cr, +0.3 to +0.4 eV for Fe and +0.2 to +0.9 eV for Co (at most 0.3%), and no other element was tested. A distance between such a line and another element's has that error too, and shifts between like compounds should be surer. On the molecules by which we chose the PAW files, r²SCAN's shifts differed on average from those of all-electron PySCF, whose whole core relaxes, by 0.04 eV for N (1%; 8 molecules; 0.02 eV in the final-state part alone), 0.05 eV for C (1%; 10 molecules; 0.03 eV in the final-state part alone), 0.04 eV for Hf (2%; 3 molecules; 0.25 eV in the final-state part alone) and 0.03 eV for O (2%; 8 molecules; 0.05 eV in the final-state part alone). In tests on a few insulators and semiconductors, a line moved by 0.03 eV on average and 0.16 at most with the holes twice as far apart, at the same coverage (21 holes, in PBEsol); by 0.03 eV on average and 0.10 at most with a thicker slab (9 holes, in PBEsol); by 0.01 eV on average and 0.08 at most with a finer k-mesh (15 holes, in PBEsol); by 0.03 eV on average and 0.13 at most with a cutoff of 600 eV and exact projectors (9 holes, in r²SCAN). Between our thin slabs of one compound, the distance of the substrate's own lines from each other varies by up to about 0.4 eV (0.7 in SrTiO₃). No shift of a surface species from a free molecule was checked against measurements, and such a one also has the error of the face's vacuum level. The lines are for this coverage, and include the field of the species in the other cells. In three PBEsol tests outside metals, a quarter of the coverage moved a line by 0.14 to 0.37 eV, or 14 to 27% of the species' change to the vacuum level. A line also depends on its structure: bonds 0.02 Å shorter moved one molecule's Hf 4f by 0.22 eV.", "substrate": {"about": "Its own lines are of a hole on one atom near the clean slab's middle, which is only 5 Å under its outermost atoms, moved by their initial-state shifts to the mean of that element's atoms there.", "binding_energy_eV": {"Hf 4f7/2": {"r²SCAN": 20.8, "HSE06": 20.77, "PBEsol": 20.41}, "O 1s": {"r²SCAN": 534.71, "HSE06": 534.7, "PBEsol": 534.81}}, "standard_deviation_of_those_atoms'_levels_in_r²SCAN_eV": {"Hf": 0.02, "O": 0.16}, "electronic_permittivity_in_the_slab's_middle_in_r²SCAN": 4.3, "change_of_the_vacuum_level_from_the_clean_face's_in_r²SCAN_eV": -0.92}, "lines": [{"line": "N 1s", "atom": "N1", "which_is": "N in pyridine, bonded to 2 C, and to Hf of the surface", "atoms_like_it_with_itself": 1, "bond_lengths_ang": {"C": [1.34, 1.34], "surface Hf": [2.64]}, "height_over_the_clean_face's_outermost_heavy_atom_ang": 1.3, "binding_energy_eV": {"r²SCAN": 404.44, "HSE06": 404.51, "PBEsol": 404.49}, "shifts": [{"from": "free pyridine's N bonded to 2 C", "eV": {"r²SCAN": -0.14, "HSE06": -0.11, "PBEsol": -0.19}, "initial-state_part_in_r²SCAN_eV": 1.28, "final-state_part_in_r²SCAN_eV": -1.42}], "in_r²SCAN": {"bader_charge_without_and_with_the_hole_e": [-1.34, -1.19], "species'_gain_of_bader_electrons_with_the_hole": 0.13, "correction_for_the_hole's_images_already_included_eV": 3.66}}, {"line": "C 1s", "atom": "C2", "which_is": "C in pyridine, bonded to H, N and C", "atoms_like_it_with_itself": 2, "bond_lengths_ang": {"H": [1.08], "N": [1.34], "C": [1.39]}, "height_over_the_clean_face's_outermost_heavy_atom_ang": 1.9, "doubt": "Its energy was slow to settle, probably as electrons drifted into a level that the hole pulls down. So every functional's value may include some or all of that transfer, and a measured line may be split, or lie higher. ", "binding_energy_eV": {"r²SCAN": 290.59, "HSE06": 290.72, "PBEsol": 290.56}, "shifts": [{"from": "free pyridine's C bonded to H, N and C", "eV": {"r²SCAN": -0.75, "HSE06": -0.68, "PBEsol": -0.83}, "initial-state_part_in_r²SCAN_eV": 0.58, "final-state_part_in_r²SCAN_eV": -1.33}], "in_r²SCAN": {"bader_charge_without_and_with_the_hole_e": [0.54, -0.71], "species'_gain_of_bader_electrons_with_the_hole": 0.18, "correction_for_the_hole's_images_already_included_eV": 3.66}}, {"line": "C 1s", "atom": "C3", "which_is": "C in pyridine, bonded to H and 2 C", "atoms_like_it_with_itself": 3, "bond_lengths_ang": {"H": [1.08], "C": [1.39, 1.39]}, "height_over_the_clean_face's_outermost_heavy_atom_ang": 3.5, "doubt": "Its energy was slow to settle, probably as electrons drifted into a level that the hole pulls down. So every functional's value may include some or all of that transfer, and a measured line may be split, or lie higher. ", "binding_energy_eV": {"r²SCAN": 290.3, "HSE06": 290.39, "PBEsol": 290.31}, "shifts": [{"from": "free pyridine's C bonded to H and 2 C (the one at 290.70 eV in r²SCAN, 1.39 and 1.39 Å from its heavy neighbours)", "eV": {"r²SCAN": -0.4, "HSE06": -0.35, "PBEsol": -0.49}, "initial-state_part_in_r²SCAN_eV": 0.72, "final-state_part_in_r²SCAN_eV": -1.12}], "in_r²SCAN": {"bader_charge_without_and_with_the_hole_e": [-0.04, -1.25], "species'_gain_of_bader_electrons_with_the_hole": 0.16, "range_of_the_like_atoms'_initial-state_shifts_from_this_one_eV": [-0.02, 0.33], "correction_for_the_hole's_images_already_included_eV": 3.77}}, {"line": "Hf 4f7/2", "atom": "Hf4", "which_is": "surface Hf bonded to 5 O and N, and to N of the species", "atoms_like_it_with_itself": 1, "bond_lengths_ang": {"O": [2.0, 2.07, 2.1, 2.16, 2.26], "N": [2.22], "species N": [2.64]}, "height_over_the_clean_face's_outermost_heavy_atom_ang": -1.2, "binding_energy_eV": {"r²SCAN": 20.67, "HSE06": 20.66, "PBEsol": 20.29}, "shifts": [{"from": "the substrate's own line", "eV": {"r²SCAN": -0.13, "HSE06": -0.11, "PBEsol": -0.13}, "initial-state_part_in_r²SCAN_eV": -0.21, "final-state_part_in_r²SCAN_eV": 0.08}], "in_r²SCAN": {"bader_charge_without_and_with_the_hole_e": [2.6, 2.73], "correction_for_the_hole's_images_already_included_eV": 3.17}}], "agreement_of_the_functionals": {"shifts_whose_sign_they_agree_on": 4, "shifts_whose_sign_they_disagree_on": 0, "their_mean_span": "0.10 eV, or 28% of the shifts' mean size"}, "clean_face's_top_atoms'_binding_energies_in_r²SCAN_eV": ["N bonded to 2 H and 2 Hf, 0.0 Å deep: 402.16", "Hf bonded to 5 O and N, 1.3 Å deep: 20.60", "Hf bonded to 6 O and N, 1.6 Å deep: 20.81"], "structure": {"about": "In Å, with z along the outward normal. The atoms with lines are numbered, and the rest of the species and the slab's nearest atoms follow.", "cell_ang": [[10.179, 0.0, 0.0], [0.0, 10.368, 0.0], [0.0, 0.0, 27.0]], "atoms": ["N1 0.00 0.00 0.00", "C2 1.21 -0.01 0.57", "C3 -0.95 0.31 2.18", "Hf4 -0.61 -0.67 -2.48", "C 0.31 0.29 2.77", "C 1.41 0.13 1.94", "C -1.06 0.17 0.81", "H 0.43 0.40 3.84", "H 2.42 0.12 2.33", "H 2.06 -0.09 -0.10", "H -2.01 0.20 0.30", "H -1.84 0.44 2.78", "O 3.07 0.30 -1.73", "O -2.21 0.27 -1.75", "H 1.89 -0.98 -1.92", "O 0.61 0.90 -3.08", "O -1.14 -2.14 -3.89", "O 1.27 -1.70 -2.18", "N -1.42 -2.33 -1.27", "O -1.63 0.37 -4.21", "H 3.19 -2.05 -0.49", "H -1.97 -2.09 -0.45", "H -0.66 2.18 -1.03", "H -3.22 -0.93 -1.93", "H -0.73 -3.01 -0.95", "N 3.73 -2.30 -1.31", "H -1.86 3.14 -0.49", "N -1.36 2.86 -1.32", "Hf -2.70 1.84 -2.90", "H 4.39 2.20 -0.98", "Hf 2.42 1.84 -2.88", "Hf -2.66 -3.35 -2.87", "O -3.85 -1.68 -2.18", "Hf -0.07 1.47 -5.12", "H 3.21 3.20 -0.48", "Hf -2.27 -1.15 -5.55"]}, "run_times": ["the ground state of a slab in VASP, in PBEsol and then r²SCAN and then HSE06, with its answer to a field (139 atoms): 1,892 s on 16 vCPUs (Intel Xeon).", "a core hole of a slab in VASP, in PBEsol and then r²SCAN and then HSE06, 4 runs (139 atoms): 1,446 to 2,280 s each on 16 vCPUs (AMD EPYC, Intel Xeon)."]}